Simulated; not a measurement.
{"material": "amorphous Zr₀.₈Sr₀.₂O₁.₈ on monolayer MoS₂", "family": "amorphous insulators on monolayer channels", "design": {"channel": "MoS2", "host": "Zr", "guest": "Sr", "share": 0.2, "nitrogen": 0}, "what": "band alignment of amorphous Zr₀.₈Sr₀.₂O₁.₈ and monolayer MoS₂, as the mean of 16 stacks", "method": "A stack is periodic, with one perfect trigonal prismatic sheet of 12 formula units between the two faces of a film of the insulator. The film was melted and quenched alone by the learned potential PET-MAD, with every mass set to 25 u, and four hydrogens on each face, which extra anions balance (two H₂O in an oxide). Restraints kept it within 21 Å, the anions apart, and each hydrogen on an anion near its face. That potential, with D3's dispersion, laid the sheet on the film and set the stack's height. Then r²SCAN+rVV10 relaxed its atoms for up to about eight steps at Γ, and r²SCAN at one other k-point lined up the sheet and the film's middle by the potentials at their atoms. The insulator's edges are medians over 6 cells of the glass alone, which PET-MAD quenched and r²SCAN relaxed. They are from PBE0 with 1/ε∞ of exact exchange, in one snapshot of PET-MAD's zero-point and 300 K vibrations. The sheet is cut from the 2H crystal, as r²SCAN+rVV10 relaxes that. Its edges are the free sheet's in HSE06, each moved as spin–orbit coupling moves r²SCAN's. The code is our DFT code, but for the crystal, the spin–orbit shifts and the glass's ε∞, which are VASP's. The optical permittivity is from r²SCAN in VASP.", "check_against_measurements": {"summary": "This method failed its check, against 20 barriers for holes by photoemission on MoS₂ and WS₂ of one or more layers. A change of insulator was 1.31 eV off (root mean square), where 0.5 was allowed and predicting no change gives 1.28. The values were 1.0 eV off, and the worst, one each of TiO₂ and ZnO, 2.5 eV. Three changes of channel on silica were 0.95 eV off, against 0.57. Six conduction edges by internal photoemission were from 0.4 eV too low to 1.4 eV too high. These figures are from before hydrogen was tethered to the anions in the melt. The channel's gap, which the barrier for electrons subtracts, is unchecked, as are the density, the permittivity and the bonds.", "properties": {}}, "caveats": ["The barriers rest on the dipoles of the film's faces, which the potential and the assumed amount of hydrogen set, and the standard errors leave that out. The potential feels no long-range field, and nothing keeps a film unpolarised. So a stack's barriers are for the film's middle, between faces whose own can differ by 2 eV. An insulator that is grown on a sheet may meet it quite differently, and its screening of the sheet's gap isn't included.", "A stack has a gap if r²SCAN gives it over 0.3 eV at its one k-point. The others are averaged in, and the mean is unsound if they are the majority.", "By our own rule, a cell is partly crystallised if its cations' strongest Bragg peak is over half a perfect crystal's. Glassy ones have 0.15 to 0.4 of it, and some lie between.", "The hybrid's gaps of these glasses can miss those of real films by about 2 eV either way. Silica's is 9.9 eV against a measured 8.9 (Afanas'ev and Stesmans, 2000).", "The quick quench leaves defects in some films, such as molecules of water, or silicon with under four anions."], "against_photoemission": "This very pair wasn't compared. In the check's ZrO₂ on monolayer MoS₂, the barrier for holes is 1.51 eV below one group's measured value. In the check's ZrO₂ on multilayer MoS₂, the barrier for holes is 0.23 eV above one group's measured value. Those two groups' measurements conflict by about 1.7 eV, once the calculated change with thickness is allowed for. This design may miss by another amount.", "percent_of_stacks_with_a_gap": 100.0, "channel_gap_ev": 2.088, "values": {"electron_barrier_ev": 2.738, "hole_barrier_ev": 1.001, "insulator_gap_ev": 5.827, "density_g_cm3": 4.972, "optical_permittivity": 4.02}, "standard_errors_of_sampling": {"electron_barrier_ev": 0.103, "hole_barrier_ev": 0.075, "insulator_gap_ev": 0.079, "density_g_cm3": 0.029, "optical_permittivity": 0.03}, "standard_deviation_between_stacks_ev": 0.287, "with_the_glass_edges_from": {"r2scan": {"electron_barrier_ev": 2.062, "hole_barrier_ev": 0.05}, "hse06": {"electron_barrier_ev": 2.418, "hole_barrier_ev": 0.771}, "dielectric_dependent_pbe0_at_rest": {"electron_barrier_ev": 2.776, "hole_barrier_ev": 1.167}}, "partly_crystallised_but_counted_with_the_rest": {"stacks": "0 of 16", "cells_of_the_glass": "0 of 6"}, "estimate_for_four_sheets": {"how": "No such stack was calculated. Four free sheets' edges are placed by the potentials at their outermost sheet's atoms, in the monolayer's line-up. They are from a 6×6 k-mesh, which can widen the gap by about 0.1 eV.", "electron_barrier_ev": 2.746, "hole_barrier_ev": 1.541, "channel_gap_ev": 1.541}, "definitions": "The barrier for holes is the channel's valence edge less the insulator's, and that for electrons is the insulator's conduction edge less the channel's. By our own rule, the glass's valence edge passes over one filled level for every 20 anions, which in oxides usually puts it 0.2 to 0.7 eV under the highest, and with nitrogen can put it further. Its conduction edge passes over up to as many empty levels that are spread over fewer than ten atoms.", "run_times": ["r²SCAN and HSE06 on the channel in our DFT code, 2 runs (3 to 12 atoms): 8 to 30 s each on 16 vCPUs (AMD EPYC, Intel Xeon).", "melt, quench and vibrations of the glass with PET-MAD, 6 runs (98 atoms): 1,783 to 4,442 s each on 4 vCPUs (AMD EPYC).", "r²SCAN relaxation of the glass in our DFT code, 6 runs (98 atoms): 86 to 854 s each on 16 vCPUs (AMD EPYC).", "levels of the glass in our DFT code, once with HSE06 and twice with dielectric-dependent PBE0, 6 runs (98 atoms): 192 to 297 s each on 16 vCPUs (AMD EPYC, Intel Xeon).", "melt and quench of the film with PET-MAD, 16 runs (124 atoms): 1,060 to 4,736 s each on 4 vCPUs (AMD EPYC, Intel Xeon).", "relaxation of the sheet on the film with PET-MAD and D3, 16 runs (160 atoms): 455 to 1,430 s each on 4 vCPUs (AMD EPYC, Intel Xeon).", "r²SCAN+rVV10 relaxation of the stack in our DFT code, 16 runs (160 atoms): 55 to 274 s each on 16 vCPUs (AMD EPYC, Intel Xeon)."]}